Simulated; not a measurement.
{"formula": "Hf2Co2Al", "space_group": "Cmmm", "property": "relaxed structure and formation energy", "method": {"name": "r²SCAN", "program": "dft", "known_error": "On magnetic metals in our tests, it missed measured formation enthalpies by 0.08 eV per atom and volumes by 2% on average. Its competing phases and elements may have used any of our builds. Put on one zero, their energies agreed within 0.13 meV per atom in nine of ten, but about one magnetic run in fifty ended in another state."}, "notes": ["A learned potential took the relaxation's first steps, and DFT finished it. No distortion of lower symmetry was looked for, except any that an order of spins or orbitals brings, so the crystal may be unstable against one.", "The values with spin–orbit coupling rest on a further run, with no atom moved and the spins started along c. All the others leave it out.", "The hull is built from a list of measured and predicted phases of these elements, in the same method. Most of those were relaxed by a learned potential and then loosely by DFT, which in a few left the potential's cell as it was.", "In our tests the cohesive energies of 22 transition metals missed by 0.4 eV per atom on average, and a compound carries its elements' errors in proportion.", "The states at the Fermi level are averaged over about 0.1 eV.", "The formation energy is relative to hcp Hf, ferromagnetic fcc Co (lower in r²SCAN than its usual form) and fcc Al.", "r²SCAN puts the magnetic metals Cr, Fe and Co too low in energy beside many of their compounds, so one that has been made can seem unstable, most of all where that element is among its competing phases. In our tests, the formation energies of CoSb, Co₂P, Zr₂Co, HfCo₂, FeGe, FeSi and Cr₃Si lay about 0.1 to 0.2 eV per atom above measured ones, but those of Pt's alloys with Cr or Fe (CrPt₃, FePt, FePt₃ and Fe₃Pt) lay about as far below.", "r²SCAN can give a metal moments that are too large, or that the real one lacks, and can choose the wrong order."], "structure": {"cell": {"a": 4.021, "b": 12.888, "c": 3.121}, "sites": [["Hf", "4i", 0, 0.144, 0], ["Co", "4j", 0, 0.3147, 0.5], ["Al", "2c", 0.5, 0, 0.5]], "relaxed_in": "r²SCAN", "before_relaxation": {"source": "a guess, made by putting other elements into a structure that a learned potential had relaxed, and scaling its cell", "space_group": "Cmmm", "cell": {"a": 3.87, "b": 13.622, "c": 3.174}, "sites": [["Hf", "4i", 0, 0.1521, 0], ["Co", "4j", 0, 0.31, 0.5], ["Al", "2c", 0.5, 0, 0.5]]}}, "values": {"formation_energy_eV_per_atom": -0.331, "energy_above_hull_meV_per_atom": 153, "cohesive_energy_eV_per_atom": 5.48, "band_gap_eV": 0.0, "states_at_fermi_level_per_eV_per_atom": 0.49, "unenhanced_sommerfeld_coefficient_mJ_per_K2_per_mol_of_atoms": 1.16, "density_g_per_cm3": 10.3, "volume_Å3_per_atom": 16.18, "magnetic_order": "antiferromagnetic", "kind_of_order_is_decided_in_this_method": true, "net_moment_μB_per_formula_unit": 0.0, "formation_energy_with_spin_orbit_eV_per_atom": -0.337, "band_gap_with_spin_orbit_eV": 0.0, "states_at_fermi_level_with_spin_orbit_per_eV_per_atom": 0.5, "dimensions_of_bonding": 3, "is_polar": false, "nearest_neighbours_Å": {"Co–Al": 2.39, "Hf–Co": 2.6}, "neighbours": {"Hf": "6 Co (4 at 2.60 and 2 at 2.70 Å), 5 Hf (2 at 3.12, 2 at 3.39 and 1 at 3.71 Å) and 4 Al at 3.15 Å", "Co": "1 Al at 2.39 Å, 6 Hf (4 at 2.60 and 2 at 2.70 Å) and 2 Co at 2.61 Å", "Al": "2 Co at 2.39 Å (180° apart), 2 Al at 3.12 Å and 8 Hf at 3.15 Å [distorted cuboctahedron]"}, "lowest_mixture_of_other_formulas": [{"formula": "Co2HfAl", "space_group": "Fm-3m", "share_of_atoms": 0.457, "formation_energy_eV_per_atom": -0.554, "structure_is_from": "the Materials Project"}, {"formula": "HfCo", "space_group": "Pm-3m", "share_of_atoms": 0.343, "formation_energy_eV_per_atom": -0.412, "structure_is_from": "the Materials Project"}, {"formula": "Hf4Al3", "space_group": "P6/mmm", "share_of_atoms": 0.2, "formation_energy_eV_per_atom": -0.446, "structure_is_from": "the Materials Project"}], "energy_above_that_mixture_meV_per_atom": 153}, "notes_on_the_results": {"notes": ["Another structure of this formula, one from Alexandria in space group Immm, lies 70 meV per atom below the crystal. That structure has a formation energy of −0.401 eV per atom and 15.4 Å³ per atom, and is listed with 5 atoms in its primitive cell. On its own mesh of k-points, that structure's gap is zero in r²SCAN."]}, "run_times": {"relaxation_and_ground_state": ["The learned potential PET-OMat, first guess at the structure, which DFT may not use (5 atoms): 11 s on 4 vCPUs (Intel Xeon).", "r²SCAN single point, 7 runs: from 7 s (5 atoms, 120 k-points, spin-polarised) to 64 s (5 atoms, 1,056 k-points, spin-polarised) on 4 vCPUs (Intel Xeon), summing to 3.7 min.", "r²SCAN single point, 3 runs (10 atoms, spin-polarised): from 6 s to 16 s (both of those: 192 k-points, light settings) on 16 vCPUs, summing to 31 s.", "r²SCAN relaxation, 2 runs (spin-polarised): 16 s (10 atoms, 252 k-points, 5 steps) and 32 s (5 atoms, 448 k-points, 9 steps) on 16 vCPUs (Intel Xeon).", "r²SCAN single point, 4 runs (10 atoms, 192 k-points, spin-polarised, light settings): 1.9 to 6.1 min each on 4 vCPUs (Intel Xeon), summing to 17 min.", "r²SCAN single point, 2 runs (10 atoms, 192 k-points, spin-polarised, light settings): 28 to 39 s each on 16 vCPUs (Intel Xeon).", "r²SCAN single point with band energies (10 atoms, 576 k-points, bands at 267 k-points, spin-polarised): 30 s on 16 vCPUs (Intel Xeon).", "r²SCAN single point with density of states (10 atoms, 189 k-points, 1,512-point k-mesh for the density of states, spin-polarised): 32 s on 16 vCPUs (Intel Xeon).", "r²SCAN+SOC single point with density of states (10 atoms, 189 k-points, 1,512-point k-mesh for the density of states): 85 s on 16 vCPUs (Intel Xeon).", "Together these used 2.7 vCPU-hours."]}}